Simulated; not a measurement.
{"formula": "Sr2SnS5", "space_group": "P2_12_12", "property": "band gap under pressure", "method": {"name": "r²SCAN, from cells of slightly less and more volume with the shape and atoms relaxed, at 0 K", "program": "dft", "known_error": "In our tests of r²SCAN on nine mostly stiff crystals without moments, the gap's dE/d ln V was on average 1.0 eV from the measured one and its dE/dP 7 meV per GPa, though a soft crystal's error per GPa can be many times that."}, "notes": ["The slopes leave out spin–orbit coupling, which can change them.", "The remaining notes are on the crystal's structure and ground state.", "The gap in r²SCAN is typically 20 to 30% too narrow, by our tests."], "structure": {"cell": {"a": 11.767, "b": 15.806, "c": 4.102}, "sites": [["Sr", "4c", 0.1228, 0.1785, 0.4896], ["Sr", "4c", 0.2479, 0.9291, 0.4761], ["Sn", "4c", 0.0631, 0.631, 0.9465], ["S", "2a", 0, 0, 0.2641], ["S", "2b", 0, 0.5, 0.6031], ["S", "4c", 0.0511, 0.8965, 0.9868], ["S", "4c", 0.1135, 0.7269, 0.494], ["S", "4c", 0.1346, 0.3219, 0.0161], ["S", "4c", 0.2498, 0.0689, 0.9694]], "relaxed_in": "r²SCAN", "starting_structure": "a calculated one from the Materials Project"}, "values": {"gap_slope_with_pressure_meV_per_GPa": 28.1, "gap_slope_with_log_volume_eV": -1.32, "least_direct_gap_slope_with_log_volume_eV": -1.35, "hydrostatic_bulk_modulus_GPa": 46.8}, "ground_state": {"method": "r²SCAN", "program": "dft", "energy_above_hull_meV_per_atom": 10, "band_gap_eV": 1.36, "band_gap_with_spin_orbit_eV": 1.36, "magnetic_order": "none"}, "notes_on_the_results": {"notes": ["With 2% less and more volume (steps of 0.02 in ln V), and the shape and atoms relaxed, the pressure changes by +0.98 and −0.89 GPa, which is a bulk modulus of 46.8 GPa. Each 1% of volume changes a by 0.23%, b by 0.42% and c by 0.34%.", "The r²SCAN gap changes by +25 meV when squeezed and by −27 meV when stretched, so dE/d ln V is −1.32 eV and dE/dP is 28.1 meV per GPa.", "The least direct gap changes by +26 meV when squeezed and by −28 meV when stretched, so its dE/d ln V is −1.35 eV and its dE/dP is 28.8 meV per GPa.", "The remaining notes are on the crystal's structure and ground state.", "The crystal lies 10 meV per atom above another structure of this formula, one built by analogy with a form of Sr₂SnSe₅, in space group P2_12_12 too but with its atoms arranged differently."]}, "run_times": {"this_property": ["r²SCAN relaxation in a fixed cell, 6 runs (32 atoms, 60 k-points): from 74 s to 1.8 min (both of those: 4 steps) on 16 vCPUs (Intel Xeon), summing to 8.9 min.", "r²SCAN single point with band energies, 3 runs (32 atoms, 12 k-points, bands at 22 k-points): 29 to 37 s each on 16 vCPUs (Intel Xeon), summing to 95 s.", "Together these used 2.8 vCPU-hours."]}}